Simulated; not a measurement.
{"formula": "CuInW2O8", "space_group": "C2/c", "property": "self-trapping of a carrier as a small polaron", "of": {"carrier": "hole"}, "method": {"name": "r²SCAN supercell at one k-point, searched from several distortions in PBEsol, with the carrier's self-interaction avoided by taking its energy from an orbital of the distorted, neutral cell and its forces from a run with a twentieth of it", "program": "VASP 6.6.1, with our DFT code for the permittivities", "known_error": "In 34 cases in oxides and halides, of which only three were free holes, it agreed with measurement on whether a carrier traps itself."}, "notes": ["A starting distortion around a single atom was calculated for Cu and O, and for no other element. A lower state may have been missed, since the starting structures covered three of the four sites of O.", "Only a few of the crystal's bonds and sites were distorted, so a trap elsewhere isn't ruled out.", "The values leave out spin–orbit coupling.", "The remaining notes are on the crystal's structure and ground state.", "r²SCAN puts Cu's and Ag's filled d levels too high, so such a compound's gap is typically 0.8 to 1.5 eV too narrow, and can close."], "values": {"trapping_energy_eV": 0.0}, "structure": {"cell": {"a": 9.583, "b": 11.667, "c": 4.97, "beta": 91.46}, "sites": [["Cu", "4e", 0, 0.1554, 0.25], ["In", "4e", 0, 0.6619, 0.25], ["W", "8f", 0.2412, 0.0883, 0.7474], ["O", "8f", 0.1187, 0.1877, 0.5963], ["O", "8f", 0.1292, 0.3178, 0.1024], ["O", "8f", 0.1454, 0.4474, 0.5618], ["O", "8f", 0.1419, 0.0502, 0.0563]], "relaxed_in": "r²SCAN", "starting_structure": "a measured one from the Crystallography Open Database"}, "ground_state": {"method": "r²SCAN", "program": "our DFT code", "energy_above_hull_meV_per_atom": 0, "magnetic_order": "none"}, "notes_on_the_results": {"notes": ["The supercell has 96 atoms, and its images lie 9.9 Å apart. In that cell, at one mean-value k-point, away from Γ, VASP relaxed six starting distortions with PBEsol, in which none bound the hole, and then the likeliest of them with r²SCAN. In r²SCAN, at that k-point, the undistorted cell's highest filled orbital is 79% on Cu, 16% on O and 5% on W, counting only what lies within spheres about the atoms.", "No self-trapped hole was found. From the likeliest starting structure it spread too far to count as localised in both functionals, even when the forces that it exerts on the atoms were artificially increased. So the trapping energy is given as 0. A large polaron, wider than the cell, isn't ruled out."]}, "run_times": {"this_property": ["Our DFT code, r²SCAN single point (24 atoms, 36 k-points): 14 s on 4 vCPUs (AMD EPYC).", "Our DFT code, r²SCAN DFPT Γ-point phonons, permittivity and Born charges with their ground state (24 atoms, 80 k-points, further k-points of its own for the field's response): 4.9 min on 16 vCPUs (AMD EPYC).", "pydefect, finite-size charge corrections: 4 s on 4 vCPUs (AMD EPYC)."]}}